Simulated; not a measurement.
{"formula": "Y2Mg3Ru2", "space_group": "C2/m", "property": "relaxed structure and formation energy", "method": {"name": "r²SCAN", "program": "dft", "known_error": "On alloys and other crystals with few anions or none in our tests, it missed measured formation enthalpies by 0.05 eV per atom and volumes by 1.5% on average. Its competing phases and elements may have used any of our builds. Put on one zero, their energies agreed within 0.13 meV per atom in nine of ten, but about one magnetic run in fifty ended in another state."}, "notes": ["A learned potential took the relaxation's first steps, and DFT finished it. No distortion of lower symmetry was looked for, except any that an order of spins or orbitals brings, so the crystal may be unstable against one.", "The hull is built from a list of measured and predicted phases of these elements, in the same method. Most of those were relaxed by a learned potential and then loosely by DFT, which in a few left the potential's cell as it was.", "In our tests the cohesive energies of 22 transition metals missed by 0.4 eV per atom on average, and a compound carries its elements' errors in proportion.", "The states at the Fermi level are averaged over about 0.1 eV.", "A label such as Mg1 counts that element's sites, in the structure's order.", "The formation energy is relative to hcp Y (ferromagnetic in r²SCAN, unlike the real metal; the moments lower that metal by about 40 meV per Y atom), hcp Mg and hcp Ru.", "Our list of phases has no other structure of this formula, so none was compared."], "structure": {"cell": {"a": 10.114, "b": 4.39, "c": 6.971, "beta": 99.37}, "sites": [["Y", "4i", 0.3702, 0, 0.6314], ["Mg", "2a", 0, 0, 0], ["Mg", "4i", 0.3176, 0, 0.1402], ["Ru", "4i", 0.0795, 0, 0.6472]], "relaxed_in": "r²SCAN", "before_relaxation": {"source": "a calculated one from the Open Quantum Materials Database", "space_group": "C2/m", "cell": {"a": 10.135, "b": 4.374, "c": 7, "beta": 99.11}, "sites": [["Y", "4i", 0.3704, 0, 0.6316], ["Mg", "2a", 0, 0, 0], ["Mg", "4i", 0.3168, 0, 0.1408], ["Ru", "4i", 0.0803, 0, 0.6491]]}}, "values": {"formation_energy_eV_per_atom": -0.201, "energy_above_hull_meV_per_atom": 19, "cohesive_energy_eV_per_atom": 3.91, "band_gap_eV": 0.0, "states_at_fermi_level_per_eV_per_atom": 0.63, "unenhanced_sommerfeld_coefficient_mJ_per_K2_per_mol_of_atoms": 1.49, "density_g_per_cm3": 4.92, "volume_Å3_per_atom": 21.82, "magnetic_order": "none", "dimensions_of_bonding": 3, "is_polar": false, "nearest_neighbours_Å": {"Ru–Ru": 2.39, "Mg–Ru": 2.71, "Y–Ru": 2.96}, "neighbours": {"Y": "5 Ru (1 at 2.96, 2 at 3.03 and 2 at 3.04 Å), 7 Mg at 3.30 to 3.67 Å and 3 Y (1 at 3.44 and 2 at 3.55 Å)", "Mg1": "2 Ru at 2.71 Å (180° apart), 6 Mg (4 at 3.12 and 2 at 3.20 Å) and 4 Y at 3.47 Å [cuboctahedron]", "Mg2": "2 Ru at 2.76 Å (106° apart), 5 Mg (2 at 3.10, 2 at 3.12 and 1 at 3.20 Å) and 5 Y at 3.30 to 3.67 Å", "Ru": "1 Ru at 2.39 Å, 3 Mg (1 at 2.71 and 2 at 2.76 Å) and 5 Y (1 at 2.96, 2 at 3.03 and 2 at 3.04 Å)"}, "lowest_mixture_of_other_formulas": [{"formula": "Y2Mg2Ru", "space_group": "I4/mmm", "share_of_atoms": 0.659, "formation_energy_eV_per_atom": -0.246, "structure_is_by_analogy": true}, {"formula": "Mg3Ru2", "space_group": "P4_132", "share_of_atoms": 0.275, "formation_energy_eV_per_atom": -0.138, "structure_is_from": "the Materials Project"}, {"formula": "YRu2", "space_group": "P6_3/mmc", "share_of_atoms": 0.066, "formation_energy_eV_per_atom": -0.314, "structure_is_from": "the Materials Project"}], "energy_above_that_mixture_meV_per_atom": 19}, "notes_on_the_results": {"notes": ["The relaxed crystal is itself among the listed phases, one from OQMD.", "No lower state came from starting with parallel or opposed spins."]}, "run_times": {"relaxation_and_ground_state": ["The learned potential PET-MAD, first guess at the structure, which DFT may not use (7 atoms): 10 s on 4 vCPUs (AMD EPYC).", "r²SCAN single point, 9 runs (7 atoms): from 8 s (200 k-points, light settings) to 25 s (200 k-points, spin-polarised, light settings) on 4 vCPUs (AMD EPYC), summing to 2.3 min.", "r²SCAN single point, 4 runs (14 atoms, spin-polarised, light settings): from 11 s (100 k-points) to 16 s (120 k-points) on 16 vCPUs (AMD EPYC), summing to 56 s.", "r²SCAN relaxation (7 atoms, 288 k-points, 6 steps): 13 s on 16 vCPUs (AMD EPYC).", "r²SCAN single point with band energies (7 atoms, 300 k-points, bands at 424 k-points): 11 s on 16 vCPUs (AMD EPYC).", "Together these used 31 vCPU-minutes."]}}